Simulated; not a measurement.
{"material": "amorphous SiO₂/largely crystalline HfO₂ with an oxide layer of 50% Ba and 50% Ta", "family": "dipole layers between amorphous silica and largely crystalline hafnia", "design": {"dopant": "Ta", "codopant": "Ba", "share": 50}, "added_cations_1e14_per_cm2": {"Ba": 3.63, "Ta": 3.63}, "method": "Learned potentials made this structure. NEP89 quenched the two films, and PET-MAD relaxed them, and then, with every mass set to 25 u, melted the middle of the stack at 5000 K, held it at 3200 K for 4.5 ps, cooled it to 1400 K in 9 ps and then to 100 K, and relaxed it. r²SCAN at 500 eV (PAW, Γ point, dipole correction) then relaxed it for up to 12 steps, towards 0.12 eV/Å. Atoms tagged 0 stayed where the potentials put them, and those tagged 2 moved as one body. The undoped stacks' and crystalline oxides' values were calculated beforehand in the DFT code, with the same PAW files. A threshold shift is the vacuum step of a blank, which is the same stack with a layer of HfO₂, less this stack's.", "check_against_measurements": "This method missed its check: for six elements, differences between mean shifts were 0.32 V off, where 0.25 was allowed and predicting no change gives 0.44. That supports a large change's direction, and not its size. The other quantities are unchecked. No measured shift was compared for Ba.", "limits": "There is no silicon channel, gate metal or fixed charge, and the layer was put at the interface by hand. The potentials have no explicit long-range electrostatics. PET-MAD's energies favour large dipoles more than r²SCAN's do, so it probably exaggerates differences between layers. The slab's free faces can set its gap. The melt's height is fixed by an assumed volume for each oxide, which the added thickness mostly repeats.", "note": "This is one small glass. Its step scatters from glass to glass by 0.6 to 1.2 V, depending on the layer, so only the mean of many is a prediction. A state's shares are as the DFT code divides it among the atoms, and another division would give other shares.", "zero_of_the_shifts": "The blank only adds HfO₂ to HfO₂, which should shift nothing, yet its vacuum step lies 0.26 ± 0.05 V from that of the stack with no layer, for an unknown cause. So the zero of these shifts is unsure by about that much, and those from the blank were mostly more negative than the measured ones.", "threshold_shift_of_all_cells_V": {"mean": -0.731, "standard_error": 0.082, "cells": 128, "mean_from_the_stack_with_no_layer": -0.466}, "r2SCAN": {"vacuum_step_hafnia_less_silica_eV": -2.195, "slab_gap_eV": 2.964, "highest_filled_state_shares": {"O": 0.95, "Si": 0.04, "Hf": 0.0, "Ba": 0.01, "Ta": 0.0}, "lowest_empty_state_shares": {"O": 0.43, "Si": 0.01, "Hf": 0.25, "Ba": 0.0, "Ta": 0.3}, "threshold_shift_V": 0.573, "largest_force_left_eV_per_angstrom": 0.11, "dopants": {"Ba": {"effective_coordination_number": 5.26, "oxygen_bond_angstrom": 2.697, "share_of_its_oxygens_on_Si": 0.65, "share_of_its_oxygens_on_Hf": 0.25}, "Ta": {"effective_coordination_number": 4.97, "oxygen_bond_angstrom": 1.947, "share_of_its_oxygens_on_Si": 0.21, "share_of_its_oxygens_on_Hf": 0.68}}, "Si_O_Si_bridges": 43, "oxygens_on_one_Si": 10, "O_O_bonds": 0}, "structure_from_the_learned_potentials": {"cell_angstrom": [10.5, 10.5, 30.0], "elements": "O Si O Si O O O Si Si Si Si O O O O O O O Si O O O O O O O O Si Si O O O Si Si Si Si O O O O O Si O Si Si O O Si O O O Si Si Si O O Si O O O O O O O O O O Si Si O O Si O O O O Hf O Hf O Hf O O O O O O O Hf O O O O Hf O Hf Hf Hf Hf Hf O O O O O O O O Hf Hf O O O O O O O O Hf Hf O O Hf O Hf O O Hf O Hf O Hf O O Hf O Hf O Hf Hf O Hf O O O O O Ba Ba O O Ba O O O Ta O Ta Ta O O Ta O Ba O O", "tags": "1110001101110111100011001101110100101100111100011110000000010000010000011221121111111212211212212211222212111121112221121222222221121121221211221111111111111111111111", "positions_angstrom": [[8.525, 5.374, 12.619], [3.196, 2.336, 12.282], [6.182, 2.992, 9.747], [8.991, 2.382, 6.563], [5.299, 9.043, 7.463], [9.316, 6.219, 5.477], [2.403, 1.277, 13.154], [9.123, 1.821, 11.685], [4.609, 7.704, 8.046], [2.058, 5.07, 11.515], [5.125, 2.76, 14.42], [1.934, 10.134, 10.525], [9.418, 9.768, 7.825], [10.307, 0.79, 11.222], [7.025, 5.454, 9.814], [2.996, 6.384, 11.488], [4.484, 5.078, 9.503], [3.86, 3.095, 8.351], [1.38, 1.75, 6.922], [6.755, 5.609, 5.47], [2.564, 3.84, 12.463], [4.638, 7.594, 9.705], [10.026, 8.776, 5.476], [5.055, 3.831, 6.211], [5.396, 5.306, 11.616], [8.021, 1.483, 10.537], [8.08, 2.36, 7.917], [4.569, 6.805, 11.198], [9.626, 4.938, 11.592], [1.625, 8.627, 14.782], [10.437, 7.407, 7.675], [9.778, 3.306, 11.44], [5.292, 5.45, 6.144], [2.692, 6.386, 6.494], [2.635, 0.838, 9.648], [8.342, 5.941, 9.103], [5.078, 7.773, 12.352], [9.566, 5.524, 10.049], [0.071, 2.704, 6.836], [8.96, 0.892, 5.859], [1.997, 4.436, 10.009], [0.437, 9.831, 11.146], [0.615, 5.445, 12.096], [0.193, 9.286, 14.282], [9.948, 10.167, 6.327], [8.339, 5.241, 7.662], [8.464, 3.611, 5.644], [7.226, 1.789, 9.196], [8.732, 1.657, 13.202], [0.372, 9.16, 12.642], [4.726, 2.469, 12.851], [4.161, 2.634, 6.829], [5.199, 0.071, 7.978], [8.218, 5.172, 6.043], [0.951, 0.298, 6.324], [2.693, 2.35, 6.157], [10.4, 7.28, 6.044], [2.547, 5.174, 7.588], [3.906, 0.121, 8.956], [10.265, 8.78, 10.097], [8.208, 7.57, 8.944], [5.4, 6.366, 7.51], [3.919, 6.022, 5.46], [6.625, 0.3, 8.685], [1.715, 1.569, 8.486], [3.205, 1.928, 10.71], [4.995, 1.237, 6.851], [9.597, 8.398, 8.675], [3.162, 4.442, 8.915], [3.12, 7.67, 7.388], [1.366, 6.71, 5.643], [5.829, 4.519, 10.213], [2.636, 0.743, 18.687], [1.788, 9.757, 24.536], [1.789, 6.259, 24.54], [7.833, 4.313, 18.805], [3.888, 4.602, 20.505], [1.786, 2.756, 24.536], [6.608, 9.88, 18.883], [0.086, 6.273, 20.794], [3.777, 1.123, 20.469], [8.273, 6.532, 17.181], [5.223, 4.543, 19.005], [5.283, 6.294, 20.908], [8.032, 2.773, 20.744], [4.193, 4.509, 22.526], [5.584, 2.754, 17.284], [9.442, 4.515, 22.525], [2.939, 8.008, 24.111], [5.392, 9.705, 20.78], [0.109, 9.734, 20.928], [9.446, 8.007, 22.527], [4.193, 3.985, 15.104], [2.935, 1.007, 24.108], [6.714, 1.01, 22.723], [1.358, 6.265, 18.876], [0.353, 9.757, 23.006], [5.604, 6.259, 23.01], [4.224, 8.009, 20.358], [9.23, 7.998, 20.513], [9.439, 1.014, 22.524], [1.468, 4.509, 22.722], [9.479, 9.761, 24.474], [9.477, 2.761, 24.476], [8.074, 6.47, 20.082], [9.481, 6.259, 24.482], [0.884, 7.066, 16.888], [3.163, 10.004, 16.475], [1.387, 9.759, 19.346], [9.327, 4.429, 20.331], [6.718, 4.51, 22.72], [2.795, 2.926, 20.174], [0.009, 2.746, 20.811], [0.124, 0.859, 18.934], [4.189, 1.008, 22.526], [7.04, 6.258, 24.539], [4.23, 9.76, 24.484], [5.27, 2.753, 20.908], [6.56, 2.779, 19.277], [8.184, 1.009, 24.108], [2.63, 8.191, 18.524], [4.23, 6.256, 24.479], [8.189, 8.008, 24.11], [1.473, 8.008, 22.72], [2.935, 4.506, 24.11], [7.037, 2.761, 24.537], [6.72, 8.007, 22.722], [5.6, 2.76, 23.01], [7.039, 9.757, 24.537], [9.188, 1.072, 20.382], [5.731, 7.937, 18.857], [5.601, 9.758, 23.011], [5.726, 5.602, 16.805], [8.11, 9.661, 20.337], [0.35, 2.759, 23.007], [2.88, 5.214, 17.885], [8.187, 4.509, 24.11], [1.464, 1.008, 22.719], [1.242, 2.575, 18.33], [0.352, 6.26, 23.01], [5.134, 1.022, 19.012], [6.692, 6.061, 18.565], [4.195, 8.014, 22.529], [4.227, 2.758, 24.478], [2.782, 6.306, 20.347], [6.632, 3.176, 14.595], [4.654, 1.371, 15.202], [3.817, 9.624, 13.494], [8.086, 1.288, 15.7], [7.741, 1.178, 18.811], [8.291, 9.203, 17.587], [6.578, 5.83, 14.002], [0.191, 2.611, 16.794], [3.065, 2.653, 17.217], [2.835, 9.712, 20.713], [2.532, 8.184, 16.426], [9.57, 8.273, 15.064], [4.359, 4.3, 16.993], [4.284, 0.978, 17.076], [10.419, 0.201, 14.91], [3.882, 7.339, 15.705], [9.432, 7.9, 16.936], [0.357, 4.507, 18.893], [0.578, 2.659, 14.284], [10.444, 8.116, 18.832], [5.839, 10.355, 17.026]]}, "structure_after_r2SCAN": {"cell_angstrom": [10.5, 10.5, 30.0], "elements": "O Si O Si O O O Si Si Si Si O O O O O O O Si O O O O O O O O Si Si O O O Si Si Si Si O O O O O Si O Si Si O O Si O O O Si Si Si O O Si O O O O O O O O O O Si Si O O Si O O O O Hf O Hf O Hf O O O O O O O Hf O O O O Hf O Hf Hf Hf Hf Hf O O O O O O O O Hf Hf O O O O O O O O Hf Hf O O Hf O Hf O O Hf O Hf O Hf O O Hf O Hf O Hf Hf O Hf O O O O O Ba Ba O O Ba O O O Ta O Ta Ta O O Ta O Ba O O", "tags": "1110001101110111100011001101110100101100111100011110000000010000010000011221121111111212211212212211222212111121112221121222222221121121221211221111111111111111111111", "positions_angstrom": [[8.572, 5.399, 12.548], [3.288, 2.386, 12.21], [6.174, 2.97, 9.716], [8.991, 2.382, 6.563], [5.299, 9.043, 7.463], [9.316, 6.219, 5.477], [2.508, 1.353, 13.119], [9.234, 1.766, 11.564], [4.609, 7.704, 8.046], [2.112, 5.094, 11.513], [5.432, 2.634, 14.119], [2.032, 10.107, 10.506], [9.418, 9.768, 7.825], [10.394, 0.807, 10.922], [7.036, 5.437, 9.824], [3.031, 6.419, 11.488], [4.492, 5.08, 9.495], [3.86, 3.095, 8.351], [1.38, 1.75, 6.922], [6.755, 5.609, 5.47], [2.702, 3.894, 12.449], [4.653, 7.591, 9.696], [10.026, 8.776, 5.476], [5.055, 3.831, 6.211], [5.393, 5.232, 11.609], [8.011, 1.482, 10.54], [8.08, 2.36, 7.917], [4.621, 6.756, 11.163], [9.671, 4.929, 11.545], [1.876, 8.458, 14.515], [10.437, 7.407, 7.675], [9.804, 3.291, 11.41], [5.292, 5.45, 6.144], [2.692, 6.386, 6.494], [2.644, 0.855, 9.622], [8.342, 5.941, 9.103], [5.21, 7.711, 12.29], [9.598, 5.522, 10.011], [0.071, 2.704, 6.836], [8.96, 0.892, 5.859], [2.01, 4.452, 10.018], [0.508, 9.84, 11.041], [0.656, 5.404, 12.098], [0.414, 9.177, 14.178], [9.948, 10.167, 6.327], [8.339, 5.241, 7.662], [8.464, 3.611, 5.644], [7.228, 1.782, 9.184], [9.04, 1.409, 13.084], [0.466, 9.241, 12.548], [4.875, 2.411, 12.594], [4.161, 2.634, 6.829], [5.199, 0.071, 7.978], [8.218, 5.172, 6.043], [0.951, 0.298, 6.324], [2.693, 2.35, 6.157], [10.4, 7.28, 6.044], [2.547, 5.174, 7.588], [3.906, 0.121, 8.956], [10.321, 8.742, 10.07], [8.208, 7.57, 8.944], [5.4, 6.366, 7.51], [3.919, 6.022, 5.46], [6.625, 0.3, 8.685], [1.715, 1.569, 8.486], [3.18, 1.972, 10.656], [4.995, 1.237, 6.851], [9.597, 8.398, 8.675], [3.162, 4.442, 8.915], [3.12, 7.67, 7.388], [1.366, 6.71, 5.643], [5.838, 4.487, 10.196], [3.017, 0.475, 18.318], [2.12, 9.545, 24.169], [2.12, 6.048, 24.174], [8.175, 4.106, 18.499], [4.178, 4.395, 20.108], [2.118, 2.545, 24.17], [6.95, 9.661, 18.537], [0.434, 6.096, 20.452], [4.15, 0.864, 20.111], [8.614, 6.253, 16.914], [5.62, 4.268, 18.727], [5.642, 6.075, 20.504], [8.391, 2.543, 20.407], [4.525, 4.298, 22.16], [5.984, 2.561, 16.949], [9.774, 4.303, 22.159], [3.27, 7.796, 23.745], [5.694, 9.532, 20.426], [0.439, 9.523, 20.568], [9.778, 7.795, 22.16], [4.527, 3.83, 14.873], [3.267, 0.796, 23.742], [7.045, 0.798, 22.356], [1.69, 6.052, 18.642], [0.684, 9.546, 22.64], [5.935, 6.047, 22.644], [4.539, 7.796, 20.0], [9.548, 7.823, 20.161], [9.771, 0.802, 22.157], [1.8, 4.298, 22.355], [9.811, 9.55, 24.108], [9.809, 2.55, 24.11], [8.427, 6.252, 19.8], [9.812, 6.047, 24.116], [1.216, 6.778, 16.597], [3.629, 9.687, 16.098], [1.736, 9.537, 18.993], [9.651, 4.227, 19.985], [7.049, 4.299, 22.354], [3.15, 2.667, 19.869], [0.367, 2.529, 20.448], [0.506, 0.65, 18.604], [4.521, 0.797, 22.16], [7.372, 6.047, 24.173], [4.562, 9.548, 24.118], [5.621, 2.5, 20.564], [6.923, 2.545, 18.958], [8.516, 0.798, 23.742], [2.975, 7.947, 18.186], [4.562, 6.045, 24.113], [8.521, 7.796, 23.744], [1.804, 7.797, 22.354], [3.267, 4.295, 23.744], [7.368, 2.549, 24.171], [7.052, 7.796, 22.356], [5.931, 2.548, 22.644], [7.37, 9.546, 24.17], [9.546, 0.85, 20.022], [6.05, 7.75, 18.531], [5.932, 9.546, 22.645], [6.032, 5.433, 16.584], [8.42, 9.467, 20.041], [0.682, 2.548, 22.641], [3.272, 4.848, 17.894], [8.519, 4.298, 23.743], [1.796, 0.797, 22.353], [1.623, 2.379, 18.075], [0.684, 6.048, 22.644], [5.493, 0.812, 18.638], [6.998, 5.841, 18.336], [4.526, 7.803, 22.163], [4.558, 2.547, 24.112], [3.108, 6.151, 20.124], [6.937, 3.036, 14.235], [4.988, 1.207, 14.869], [3.891, 9.678, 13.098], [8.299, 1.122, 15.509], [8.111, 0.949, 18.465], [8.591, 8.891, 17.373], [6.628, 5.871, 13.904], [0.548, 2.545, 16.584], [3.462, 2.404, 16.923], [3.15, 9.482, 20.38], [2.833, 7.893, 16.088], [9.828, 8.054, 14.816], [4.73, 4.051, 16.758], [4.622, 0.722, 16.717], [10.686, 0.002, 14.992], [4.059, 6.852, 15.419], [9.75, 7.627, 16.666], [0.694, 4.316, 18.619], [0.648, 2.689, 14.121], [10.796, 7.907, 18.505], [6.24, 10.163, 16.666]]}, "run_times": ["melt and quench of 2 cells with the learned potential PET-MAD, 64 runs (166 atoms): 1,967 to 9,373 s each on 4 vCPUs (AMD EPYC, Intel Xeon).", "r²SCAN relaxation, 128 runs (166 atoms): 128 to 1,095 s each on 16 vCPUs (AMD EPYC, Intel Xeon).", "HSE06 single point, 4 runs (166 atoms): 546 to 1,048 s each on 16 vCPUs (AMD EPYC, Intel Xeon)."]}